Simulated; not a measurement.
{"formula": "CaNi3B2", "space_group": "P6/mmm", "property": "optical response and colour of a metal", "method": {"name": "r²SCAN", "program": "dft", "known_error": "In our tests on 21 metals, its reflectance near 633 nm missed the measured one by 4 percentage points in the median, but by 19 to 28 in copper, TiN and AuAl₂, and in an earlier test by 38 in VN."}, "notes": ["The spectrum is that of independent particles, without local fields or spin–orbit coupling. The free electrons' damping isn't calculated, but taken as 0.1 eV. The transitions between bands are smeared by 0.1 eV, and their lifetimes, which would smooth peaks and dips, are left out.", "A reflectance is a flat surface's at normal incidence, and the colour is that of its mirror reflection in daylight. They and ε are means over polarisations. The film is free-standing and has that mean ε, and the sunlight is AM1.5G. The sphere is far smaller than the wavelength, and a value for a range is a mean over photon energy.", "The lowest plasmon is taken as the first energy at which ε₁ rises through zero with an ε₂ under 2, or under 5 if that zero is sharp. The strongest peak of energy loss can lie far higher. Over 8 eV ε₁ often grazes zero, so the plasmon can be many eV wide, and another zero could have counted. Its energy hasn't been tested against measurement."], "caution": "The crystal's structure or ground state is in some doubt; see the notes after the results.", "values": {"unscreened_plasma_energy_of_free_electrons_eV": 4.37, "least_unscreened_plasma_energy_over_polarisations_eV": 2.8, "polarisation_of_plasmon_and_onset": "along c", "lowest_plasmon_eV": 12.04, "interband_onset_eV": null, "reflectance_percent": {"450 nm": 54, "550 nm": 61, "633 nm": 60, "650 nm": 60}, "permittivity_at_633_nm": {"ε1": -6.8, "ε2": 18}, "interband_ε2": {"0.5 eV": 25, "0.75 eV": 35, "1 eV": 41, "1.25 eV": 28, "1.5 eV": 28, "2 eV": 17, "3 eV": 6.1, "5 eV": 6.7}, "plasmonic_quality_−ε1/ε2_at_633_nm": 0.38, "colour_CIELAB": {"L*": 82, "a*": -1, "b*": 7, "C*": 7}, "sunlight_absorbed_by_an_opaque_piece_percent": 41, "daylight_through_a_10_nm_film_percent": 30, "width_of_hyperbolic_range_eV": 0.0, "absorption_of_a_small_sphere_in_water_um2_per_um3": {"400 to 700 nm": 23, "700 to 1350 nm": 5.1}, "mean_interband_ε2_from_800_to_2500_nm": 32}, "structure": {"cell": {"a": 4.998, "c": 3.027}, "sites": [["Ca", "1a", 0, 0, 0], ["Ni", "3g", 0.5, 0, 0.5], ["B", "2c", "1/3", "2/3", 0]], "relaxed_in": "r²SCAN", "starting_structure": "a calculated one from the Alexandria database"}, "ground_state": {"method": "r²SCAN", "program": "dft", "energy_above_hull_meV_per_atom": 30, "magnetic_order": "none"}, "notes_on_the_results": {"notes": ["The free electrons' plasma energy is 4.37 eV (2.8 across c and 6.4 along c). The plasmon is given for light polarised along c, where the crystal conducts best. That polarisation's ε₁ first rises through zero at 3.62 eV, but with an ε₂ of 5.4 that is too damped to count as a plasmon. The lowest zero that is sharp, or has little loss, is the plasmon at 12.04 eV.", "Up to 8 eV, the mean ε₂ of the transitions between bands has local peaks of 44 at 0.9 eV and 11 at 4.4 eV. For light polarised along c, the ε₂ of the transitions between bands is already over 1 at 0.3 eV, the lowest energy that is looked at, so no onset is given. A clear window, in which it stays under 1 just above the plasmon, is looked for only where the plasmon lies under 5 eV.", "At 633 nm, by axis, ε is 2.0 + 18i across c and −24 + 18i along c. Depending on the polarisation, it reflects 50% across c and 80% along c, a contrast of 30 points.", "Between 0.5 and 5 eV, a small sphere of it in water absorbs with its most prominent peak at 3.17 eV, where its cross-section for each volume is 51 μm² per μm³ and ε is −3.4 + 4.3i for the polarisation that absorbs most. The sphere's plasmon needs ε₁ near −3.5 and a small ε₂.", "From 5.54 eV to 7.05 eV, ε₁ is negative for one polarisation and positive for another, and that is the widest of several such stretches. But to count as hyperbolic it has to be larger in size than ε₂ in both, and no such range is 0.05 eV wide. Within that stretch it comes nearest at 6.16 eV, where ε is 1.2 + 6.0i across c and −1.6 + 5.6i along c.", "The remaining notes are on the crystal's structure and ground state.", "Another structure of this formula, one built by analogy with a form of MgNi₃B₂, in space group P6_422, lies 9 meV per atom below the crystal."]}, "run_times": {"this_property": ["r²SCAN single point with independent-particle optics (6 atoms, 1,134 k-points, 79 bands, k·p interpolation between the k-points): 42 s on 4 vCPUs (AMD EPYC)."]}}